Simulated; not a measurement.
{"formula": "C12H6HgI2N2O2", "space_group": "Cc", "property": "relaxed structure and formation energy", "method": {"name": "r²SCAN+rVV10", "program": "dft", "known_error": "On molecular and organic crystals with hydrogen in our tests, none with a Hubbard U, it put 14 formation energies 0.1 eV per atom below their measured enthalpies, and made volumes 5% too small, on average. Its competing phases and elements may have used any of our builds. Put on one zero, their energies agreed within 0.13 meV per atom in nine of ten, but about one magnetic run in fifty ended in another state."}, "notes": ["The values with spin–orbit coupling rest on a further run, with no atom moved. All the others leave it out.", "The hull is built from a list of measured and predicted phases of these elements, in the same method. Most of those were relaxed by a learned potential and then loosely by DFT, which in a few left the potential's cell as it was.", "The formation energy leaves out zero-point energy, which matters with so much hydrogen.", "The cohesive energy is relative to free atoms, and not to free molecules.", "An organic compound can lie far above the hull and still keep, since its bonds change only over high barriers.", "The groups are judged by their atoms' distances, and leave out bonds to metals.", "A label such as C1 counts that element's sites, in the structure's order.", "Our list of phases has no other structure of this formula, so none was compared.", "Without spin–orbit coupling, a narrow gap in r²SCAN+rVV10 of a compound of Sb, Te, Hg or Tl can be too wide as well as too narrow.", "With spin–orbit coupling a gap in r²SCAN+rVV10 is usually too narrow, so it needn't be nearer the real one than the gap without."], "values": {"formation_energy_eV_per_atom": -0.102, "energy_above_hull_meV_per_atom": 266, "cohesive_energy_eV_per_atom": 5.12, "band_gap_eV": 1.19, "gap_is_direct": false, "least_direct_gap_eV": 1.22, "density_g_per_cm3": 3.23, "volume_Å3_per_atom": 13.66, "magnetic_order": "none", "formation_energy_with_spin_orbit_eV_per_atom": -0.101, "band_gap_with_spin_orbit_eV": 1.05, "least_direct_gap_with_spin_orbit_eV": 1.08, "covalent_groups_of_non_metals_per_formula_unit": {"C12H6N2O2": 1}, "dimensions_of_bonding": 0, "is_polar": true, "nearest_neighbours_Å": {"C–H": 1.08, "C–O": 1.21, "C–N": 1.33, "C–C": 1.38, "Hg–N": 2.42, "Hg–I": 2.69}, "neighbours": {"Hg": "2 N at 2.42 and 2.43 Å (69° apart) and 2 I at 2.69 and 2.71 Å [HgN₂I₂, with angles of 69 to 133°]", "C1 and C7": "1 H at 1.08 Å, 1 N at 1.33 to 1.34 Å and 1 C at 1.39 Å (N–C–C 122 to 123°)", "C2, C3, C10 and C11": "1 H at 1.08 to 1.09 Å and 2 C at 1.38 to 1.39 Å (C–C–C 118 to 119°)", "C4 and C6": "1 N at 1.34 Å and 2 C at 1.40 to 1.47 Å", "C5 and C9": "3 C at 1.39 to 1.47 Å", "C8 and C12": "1 O at 1.21 to 1.22 Å and 2 C at 1.47 to 1.53 Å", "O1 and O2": "1 C at 1.21 to 1.22 Å", "N1 and N2": "2 C at 1.33 to 1.34 Å (120° apart) and 1 Hg at 2.42 to 2.43 Å", "H1, H2, H3, H4, H5 and H6": "1 C at 1.08 to 1.09 Å", "I1 and I2": "1 Hg at 2.69 to 2.71 Å"}, "shortest_distances_of_other_pairs_Å": {"Hg–O": 2.94}, "lowest_mixture_of_other_formulas": [{"formula": "C", "share_of_atoms": 0.432}, {"formula": "NH4I", "space_group": "P4/nmm", "share_of_atoms": 0.192, "formation_energy_eV_per_atom": -0.499, "structure_is_from": "the Materials Project"}, {"formula": "NH4HCO3", "space_group": "Pccn", "share_of_atoms": 0.16, "formation_energy_eV_per_atom": -0.965, "structure_is_from": "the Materials Project"}, {"formula": "C3H3O3N3", "space_group": "C2/c", "share_of_atoms": 0.128, "formation_energy_eV_per_atom": -0.711, "structure_is_from": "the Materials Project"}, {"formula": "HgI", "space_group": "I4/mmm", "share_of_atoms": 0.064, "formation_energy_eV_per_atom": -0.295, "structure_is_from": "the Materials Project"}, {"formula": "HgI2", "space_group": "Cmc2_1", "share_of_atoms": 0.024, "formation_energy_eV_per_atom": -0.332, "structure_is_from": "the Materials Project"}], "energy_above_that_mixture_meV_per_atom": 266}, "structure": {"cell": {"a": 11.382, "b": 8.106, "c": 15.666, "beta": 109.11}, "sites": [["Hg", "4a", 0.0025, 0.0318, -0.0023], ["C", "4a", 0.0302, 0.3748, 0.1221], ["C", "4a", 0.06, 0.4722, 0.1994], ["C", "4a", 0.1391, 0.4092, 0.2797], ["C", "4a", 0.1608, 0.1654, 0.1979], ["C", "4a", 0.1909, 0.2533, 0.2795], ["C", "4a", 0.216, -0.0022, 0.6944], ["C", "4a", 0.2212, 0.2333, 0.6125], ["C", "4a", 0.2744, 0.182, 0.3643], ["C", "4a", 0.3037, 0.0653, 0.7715], ["C", "4a", 0.3069, 0.3093, 0.6865], ["C", "4a", 0.3493, 0.2231, 0.7668], ["C", "4a", 0.3459, 0.0252, 0.3575], ["O", "4a", 0.2884, 0.2426, 0.438], ["O", "4a", 0.4326, 0.0208, 0.9216], ["N", "4a", 0.0789, 0.2248, 0.1219], ["N", "4a", 0.1784, 0.0812, 0.6165], ["H", "4a", 0.019, 0.4062, 0.6955], ["H", "4a", 0.1622, 0.4779, 0.3426], ["H", "4a", 0.1855, 0.2964, 0.5481], ["H", "4a", 0.3386, 0.4332, 0.6801], ["H", "4a", 0.4162, 0.2759, 0.8266], ["H", "4a", 0.466, 0.0829, 0.5581], ["I", "4a", 0.0346, 0.125, 0.8417], ["I", "4a", 0.3355, 0.3303, 0.0353]], "relaxed_in": "r²SCAN+rVV10", "before_relaxation": {"source": "a measured one from the Crystallography Open Database", "space_group": "Cc", "cell": {"a": 11.794, "b": 8.173, "c": 15.398, "beta": 108.3}, "sites": [["Hg", "4a", 0, 0.0197, 0], ["C", "4a", 0.0304, 0.3635, 0.1236], ["C", "4a", 0.0617, 0.4637, 0.2004], ["C", "4a", 0.1418, 0.4047, 0.2804], ["C", "4a", 0.1587, 0.1608, 0.1981], ["C", "4a", 0.1916, 0.2515, 0.2791], ["C", "4a", 0.2118, 0.003, 0.6943], ["C", "4a", 0.2138, 0.2383, 0.6122], ["C", "4a", 0.2762, 0.1825, 0.3644], ["C", "4a", 0.301, 0.0657, 0.7701], ["C", "4a", 0.3027, 0.3101, 0.6848], ["C", "4a", 0.3463, 0.2221, 0.7649], ["C", "4a", 0.347, 0.0285, 0.3561], ["O", "4a", 0.2917, 0.2428, 0.4393], ["O", "4a", 0.4337, 0.0129, 0.918], ["N", "4a", 0.0765, 0.2152, 0.1221], ["N", "4a", 0.1712, 0.0884, 0.6169], ["H", "4a", 0.0287, 0.4298, 0.6981], ["H", "4a", 0.1622, 0.4676, 0.335], ["H", "4a", 0.1825, 0.2988, 0.5572], ["H", "4a", 0.3321, 0.4164, 0.6792], ["H", "4a", 0.4062, 0.2673, 0.8158], ["H", "4a", 0.4733, 0.0971, 0.5693], ["I", "4a", 0.0346, 0.1163, 0.845], ["I", "4a", 0.336, 0.3271, 0.0347]]}}, "measured": ["Measured at 100 K: a = 11.794 Å, b = 8.173 Å, c = 15.398 Å and β = 108.30° (Ghaemi et al., Acta Crystallographica E, 2011; COD 2231918). The relaxed volume is 3.1% smaller. In the measured cell, the relaxed fractional coordinates put every atom but H within 0.11 Å of its measured place, and every H within 0.23 Å. A measured place of H is often rough, above all where it was found with X-rays, which hardly see H and put it too near the atom that it is bonded to."], "notes_on_the_results": {"notes": ["DFT reaches this structure both by itself and after a learned potential has taken the relaxation's first steps. No distortion of lower symmetry was looked for, except any that an order of spins or orbitals brings, so the crystal may be unstable against one.", "The strongest bonds, judged by their lengths, form separate HgC₁₂O₂N₂H₆I₂ groups, and the shortest contact between those is O–H at 2.21 Å. Between atoms other than H it is Hg–O at 2.94 Å.", "The formation energy is relative to solid Hg, graphite, O₂ molecules, N₂ molecules, H₂ molecules and solid I₂.", "No moments survive from a start with parallel spins.", "The band gap is indirect, from the zone-boundary point k = (0.5, 0.5, −0.5) to a point near k = (0, 0.78, 0). The least direct gap lies at the zone-boundary point k = (0.5, 0.5, −0.5). Here k is in the reciprocal axes of the conventional cell."]}, "run_times": {"relaxation_and_ground_state": ["The learned potential PET-MAD, first guess at the structure, which DFT may not use (50 atoms): 21 s on 4 vCPUs (Intel Xeon).", "r²SCAN+rVV10 single point, 3 runs (50 atoms): from 12 s (9 k-points) to 36 s (15 k-points, spin-polarised) on 16 vCPUs (Intel Xeon), summing to 79 s.", "r²SCAN+rVV10 relaxation, 5 runs (50 atoms): from 9 s (15 k-points, 2 steps) to 34 s (15 k-points, 12 steps) on 16 vCPUs, summing to 1.7 min.", "r²SCAN+rVV10 single point with band energies, 3 runs (50 atoms, 15 k-points): from 28 s (bands at 59 k-points) to 66 s (bands at 67 k-points) on 16 vCPUs, summing to 2.4 min.", "r²SCAN+rVV10+SOC single point with band energies, 2 runs (50 atoms, 9 k-points): 33 s (with a search for the band edges over many further k-points) and 46 s (bands at 12 k-points) on 16 vCPUs.", "Together these used 1.8 vCPU-hours."]}}